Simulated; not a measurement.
{"formula": "K4AcPu3O12", "space_group": "C2/m", "property": "relaxed structure and formation energy", "method": {"name": "r²SCAN+U (U = 1 eV on Pu)", "program": "dft", "known_error": "On 18 oxides and halides of Np and Pu in our tests, each left out of the fit of its elements' energies, it missed measured formation enthalpies by 0.04 eV per atom on average, but, partly against estimated enthalpies, it put some halides 0.05 to 0.27 too low."}, "notes": ["A learned potential took the relaxation's first steps, and DFT finished it. No distortion of lower symmetry was looked for, except any that an order of spins or orbitals brings, so the crystal may be unstable against one.", "The values with spin–orbit coupling rest on a further run, with no atom moved and the spins started along c. All the others leave it out.", "The hull is built from a list of measured and predicted phases of these elements, in the same method. Most of those were relaxed by a learned potential and then loosely by DFT, which in a few left the potential's cell as it was.", "The energies of the metals with a U, and of O₂, F₂ and Cl₂, each have a shift that is fitted to measured formation enthalpies.", "The density takes Pu's mass number as 244.", "A label such as K1 counts that element's sites, in the structure's order.", "The crystal's structure is within 0.1 Å of space group I4/m.", "The formation energy is relative to bcc K, fcc Ac, Pu's fitted energy and O₂'s fitted energy.", "Our list of phases has no other structure of this formula, so none was compared.", "The moments on plutonium are the spins alone, without the orbital moment, which opposes the spin and is usually as large or larger. The real moments on plutonium, and their order, may be quite different, or they may vanish.", "Actinium and plutonium have no stable isotopes, so this crystal is radioactive.", "The formation energy isn't corrected for spin–orbit coupling.", "In our tests on NpO₂ and PuO₂, the gap in r²SCAN+U was 0.9 to 1.4 eV too narrow (against the measured gaps in McCleskey et al., J. Appl. Phys. 113, 013515, 2013).", "r²SCAN+U can choose the wrong magnetic order, or give one to a crystal that really has none.", "With a U, an order of the f orbitals can distort a crystal far more than it really does."], "caution": "Some of these results are doubtful; see the notes after them.", "values": {"formation_energy_eV_per_atom": -2.702, "energy_above_hull_meV_per_atom": 50, "band_gap_eV": 1.06, "density_g_per_cm3": 6.63, "volume_Å3_per_atom": 16.38, "magnetic_order": "ferromagnetic", "kind_of_order_is_decided_in_this_method": true, "net_moment_μB_per_formula_unit": 7.0, "band_gap_with_spin_orbit_eV": 0.98, "dimensions_of_bonding": 3, "is_polar": false, "nearest_neighbours_Å": {"Pu–O": 1.94, "Ac–O": 2.41, "K–O": 2.86}, "neighbours": {"K1 and K2": "12 O at 2.86 to 3.32 Å [KO₁₂ cuboctahedron]", "Ac": "6 O (4 at 2.41 and 2 at 2.43 Å) [AcO₆ octahedron]", "Pu1": "6 O (2 at 1.94, 2 at 2.24 and 2 at 2.30 Å, the nearest two 180° apart) [PuO₆ octahedron, uneven bonds]", "Pu2 and Pu3": "6 O at 1.96 to 2.21 Å [PuO₆ octahedron, uneven bonds]", "O1": "1 Pu at 1.94 Å, 1 Ac at 2.43 Å and 4 K (2 at 3.06 and 2 at 3.07 Å)", "O2": "2 Pu at 2.17 and 2.21 Å (180° apart) and 4 K (2 at 3.05 and 2 at 3.07 Å)", "O3 and O5": "1 Pu at 1.96 to 1.97 Å, 1 Ac at 2.41 Å and 4 K (2 at 2.86 to 2.89 and 2 at 3.30 to 3.32 Å)", "O4 and O6": "2 Pu at 2.07 to 2.30 Å (164 to 167° apart) and 4 K (2 at 2.87 to 2.90 and 2 at 3.26 to 3.30 Å)"}, "shortest_distances_of_other_pairs_Å": {"K–Ac": 3.76, "K–Pu": 3.76}, "lowest_mixture_of_other_formulas": [{"formula": "K2PuO4", "space_group": "I4/mmm", "share_of_atoms": 0.583, "formation_energy_eV_per_atom": -2.456, "structure_is_from": "the Materials Project"}, {"formula": "Ac3PuO7", "space_group": "Cmcm", "share_of_atoms": 0.183, "formation_energy_eV_per_atom": -3.612, "structure_is_from": "Alexandria"}, {"formula": "K2Pu2O7", "space_group": "P-1", "share_of_atoms": 0.183, "formation_energy_eV_per_atom": -2.598, "structure_is_by_analogy": true}, {"formula": "PuO2", "space_group": "Fm-3m", "share_of_atoms": 0.05, "formation_energy_eV_per_atom": -3.613, "structure_is_from": "the Materials Project"}], "energy_above_that_mixture_meV_per_atom": 50}, "structure": {"cell": {"a": 12.215, "b": 8.751, "c": 8.653, "beta": 134.89}, "sites": [["K", "4e", 0.25, 0.25, 0], ["K", "4f", 0.25, 0.25, 0.5], ["Ac", "2a", 0, 0, 0], ["Pu", "2b", 0, 0.5, 0], ["Pu", "2c", 0, 0, 0.5], ["Pu", "2d", 0, 0.5, 0.5], ["O", "4g", 0, 0.2778, 0], ["O", "4h", 0, 0.2523, 0.5], ["O", "4i", 0.0379, 0, 0.7622], ["O", "4i", 0.2364, 0, 0.7014], ["O", "4i", 0.2765, 0, 0.3104], ["O", "4i", 0.4705, 0, 0.2272]], "relaxed_in": "r²SCAN+U (U = 1 eV on Pu)", "before_relaxation": {"source": "a calculated one from the Alexandria database", "space_group": "Im-3m", "cell": {"a": 8.761}, "sites": [["K", "8c", 0.25, 0.25, 0.25], ["Ac", "2a", 0, 0, 0], ["Pu", "6b", 0, 0.5, 0.5], ["O", "12d", 0.25, 0, 0.5], ["O", "12e", 0.2753, 0, 0]]}}, "notes_on_the_results": {"notes": ["The crystal's relaxation began in space group Im-3m with 20 atoms in the primitive cell, and didn't keep that symmetry.", "Through its 6 O, Ac shares corners with 6 Pu. Through its 6 O, each Pu shares corners with 2 Ac and 4 Pu (Pu–O–Pu 164 to 180°). That count leaves out K.", "Occupations of the f shells' natural orbitals, out of 1 for each spin, with U = 1 eV on Pu: Pu1, majority 0.99, 0.98, 0.97, 0.54, 0.23, 0.20, 0.12 and minority 0.31, 0.17, 0.15, 0.09, 0.06, 0.05, 0.00; Pu3, majority 0.99, 0.98, 0.55, 0.43, 0.30, 0.22 × 2 and minority 0.33, 0.23, 0.22, 0.14 × 2, 0.08, 0.00; Pu2, majority 0.99, 0.98, 0.54, 0.43, 0.26, 0.23, 0.22 and minority 0.33, 0.26, 0.21, 0.15, 0.14, 0.09, 0.00. These 5f orbitals are found without spin–orbit coupling, which would mix them, so the real states are combinations of them.", "The electrons with a U may settle in several states, and this is the lowest that a search found in this cell. The orbitals with a U have less symmetry than the starting structure, and the atoms were free to follow.", "Whether the band gap is direct is left open, since the calculated cell is nearly 2 copies of a smaller one, whose bands it folds together."]}, "run_times": {"relaxation_and_ground_state": ["The learned potential PET-OMat, first guess at the structure, which DFT may not use (20 atoms): 10 s on 4 vCPUs (Intel Xeon).", "r²SCAN+U single point, 11 runs (20 atoms): from 51 s to 4.6 min (both of those: 3×3×3 k-mesh, spin-polarised) on 4 vCPUs (Intel Xeon), summing to 24 min.", "r²SCAN+U single point, 40 runs: from 23 s (20 atoms, 3×3×3 k-mesh, spin-polarised) to 12 min (40 atoms, 48 k-points, spin-polarised, light settings) on 16 vCPUs, summing to 2.0 h.", "r²SCAN+U search for the lowest filling of the orbitals, 4 runs (spin-polarised, light settings): from 47 s (20 atoms, 2×2×2 k-mesh) to 5.2 min (20 atoms, 8 k-points) on 4 vCPUs (Intel Xeon), summing to 15 min.", "r²SCAN+U relaxation, 16 runs (spin-polarised): from 1.8 min (20 atoms, 5×5×5 k-mesh, 4 steps) to 63 min (40 atoms, 75 k-points, 5 steps) on 16 vCPUs, summing to 5.8 h.", "r²SCAN+U relaxation (20 atoms, 108 k-points, spin-polarised, 10 steps): 26 min on 32 vCPUs (Intel Xeon).", "r²SCAN+U relaxation, unconverged (20 atoms, 4×4×4 k-mesh, spin-polarised, 30 steps): 29 min on 16 vCPUs (Intel Xeon).", "r²SCAN+U relaxation, with its SCF unconverged (20 atoms, 108 k-points, spin-polarised, 4 steps): 15 min on 16 vCPUs (Intel Xeon).", "r²SCAN+U single point with band energies, 3 runs (20 atoms, spin-polarised): from 95 s (3×3×3 k-mesh, bands at 18 k-points) to 5.5 min (5×5×5 k-mesh, bands at 22 k-points) on 16 vCPUs, summing to 11 min.", "r²SCAN+U+SOC single point with band energies (20 atoms, 3×3×3 k-mesh, bands at 18 k-points): 35 min on 16 vCPUs (Intel Xeon).", "Together these used 165 vCPU-hours."]}}